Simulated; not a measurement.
{"formula": "ScInSeS", "space_group": "R3m", "property": "Pockels effect", "method": {"name": "r²SCAN perturbation theory for χ⁽²⁾, the Raman tensors, the Born charges and the vibrations at Γ, in a clamped cell at 0 K and at low optical frequency", "program": "The DFT code, with our own scripts for combining those by Veithen, Gonze and Ghosez's formula", "known_error": "In our tests on three crystals whose gaps in r²SCAN are under 1.5 eV, CdSe's r was 0.9 times the measured one, GaAs's 1.4 times, and CuCl's had the wrong sign."}, "notes": ["r is in Voigt's notation, with x along a and z along c. Symmetry gives the entries that aren't listed, and all change sign in the inverted crystal.", "Each largest value is over all polarisations of the light and directions of the field. The field's sense, which isn't given, is the one that makes r positive, and its parts' signs follow that.", "A field E changes the refractive index n by −n³rE/2."], "structure": {"cell": {"a": 3.826, "c": 23.151}, "sites": [["Sc", "3a", 0, 0, 0], ["In", "3a", 0, 0, 0.1696], ["Se", "3a", 0, 0, 0.5954], ["S", "3a", 0, 0, 0.3896]], "relaxed_in": "r²SCAN", "starting_structure": "a calculated one from the Alexandria database"}, "values": {"largest_r_pm_per_V": 22.6, "largest_n3r_pm_per_V": 764, "largest_n3r_over_the_permittivity_along_the_field_pm_per_V": 15.5, "of_the_largest_r": {"light_polarised": "along c", "field": "along c", "electrons_part_pm_per_V": 2.47, "ions_part_pm_per_V": 20.2, "clamped_permittivity_along_the_field": 49.2, "vibrations_that_give_most": [{"frequency_cm-1": 72, "part_pm_per_V": 20.1, "kinetic_energy": "55% on In, 25% on Se and 17% on S"}]}, "r_pm_per_V": {"r33": 22.6, "r22": -5.58, "r13": 2.29, "r51": -1.2}, "electrons_parts_pm_per_V": {"r33": 2.47, "r22": -1.0, "r13": -0.22, "r51": -0.21}, "ions_parts_pm_per_V": {"r33": 20.2, "r22": -4.59, "r13": 2.51, "r51": -0.99}, "refractive_indices_for_light_polarised": {"across c": 3.137, "along c": 3.232}}, "ground_state": {"method": "r²SCAN", "program": "dft", "energy_above_hull_meV_per_atom": 78, "magnetic_order": "none"}, "notes_on_the_results": {"notes": ["The electrons' response keeps r²SCAN's own gap, which is about 0.6 eV on its k-mesh, though a mesh can miss the band edges. The cell is clamped, as above its acoustic resonances, so the part that a piezoelectric strain adds is left out.", "The product n³r is largest for about the same light and field as r.", "The ratio of n³r to the clamped permittivity along the field is largest for about the same light and field as r.", "The remaining notes are on the crystal's structure and ground state.", "At its size, the gap in r²SCAN is typically 20 to 40% too narrow, by our tests, and can be under half the real one."]}, "run_times": {"this_property": ["r²SCAN DFPT Raman tensors and χ⁽²⁾ with their ground state (4 atoms, 6×6×6 k-mesh, 12×12×12 k-mesh for the density and further k-points of its own for the field's response): 2.0 min on 16 vCPUs (Intel Xeon).", "r²SCAN DFPT Γ-point phonons, permittivity and Born charges with their ground state (4 atoms, 196 k-points, 784-point k-mesh for the density and further k-points of its own for the field's response): 91 s on 4 vCPUs (Intel Xeon).", "Together these used 38 vCPU-minutes."]}}